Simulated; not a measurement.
{"formula": "NbVO5", "space_group": "Pnma", "property": "refractive index and optical absorption", "method": {"name": "r²SCAN by independent particles, moved to HSE06's gap, without excitons, local fields, phonons or spin–orbit coupling", "program": "dft", "known_error": "In our tests on 54 crystals with direct gaps over 1.2 eV, it missed the refractive index measured below the gap by 3% on average, while Abbe numbers were about a quarter too high, and absorption near the edge was often only half the measured."}, "notes": ["The onsets share the error of HSE06's gap. In our tests on 25 oxides of early transition metals to which it gave 2 to 4 eV, HSE06 missed the measured gap, mostly an edge of absorption, by 0.4 eV on average, and was usually too wide.", "The remaining notes are on the crystal's structure and ground state.", "In our tests on thirteen oxides of pentavalent V, the gap in r²SCAN was from 13% narrower than the measured one to 30% wider, and more often wider."], "values": {"refractive_index_at_long_wavelengths": 2.12, "electronic_permittivity": 4.49, "refractive_index_at_589_nm": 2.23, "refractive_index_at_589_nm_by_polarisation": {"along a": 2.23, "along b": 2.24, "along c": 2.22}, "birefringence_at_long_wavelengths": 0.024, "birefringence_at_589_nm": 0.024, "abbe_number": 14, "onset_of_direct_absorption_at_1_per_μm_eV": 3.65, "onset_above_band_gap_eV": 0.38, "onset_of_direct_absorption_at_10_per_μm_eV": 3.95, "direct_absorption_at_589_nm_per_μm": 0, "efficiency_of_an_ideal_solar_cell_0.5_μm_thick_by_direct_absorption_percent": 1.0}, "structure": {"cell": {"a": 11.902, "b": 5.557, "c": 6.981}, "sites": [["Nb", "4c", 0.0588, 0.25, 0.1564], ["V", "4c", 0.346, 0.25, 0.9706], ["O", "4a", 0, 0, 0], ["O", "4c", 0.2045, 0.25, 0.0285], ["O", "4c", 0.4233, 0.25, 0.1776], ["O", "8d", 0.1237, 0.5011, 0.3426]], "relaxed_in": "r²SCAN", "starting_structure": "a calculated one from the Materials Cloud three-dimensional crystals database, as copied in the data set Massive Atomic Diversity"}, "ground_state": {"method": "r²SCAN", "program": "dft", "energy_above_hull_meV_per_atom": 0, "magnetic_order": "none"}, "notes_on_the_results": {"notes": ["Every transition is moved up by 0.93 eV, which makes the least direct gap 3.32 eV, as in HSE06. The band gap in HSE06 is 3.27 eV, and without phonons nothing is absorbed between the two.", "The transition across r²SCAN's least direct gap, at Γ, is weak: its Kane energy 2|p|²/m is 0.09 eV, as a mean over polarisations (0.27 along a, 0.00 along b and 0.00 along c). Several states lie at each end, and the Kane energy is summed over those at one end. The first transition at that point whose mean Kane energy is 1 eV or more lies 0.62 eV higher.", "Direct absorption that is under 1 per μm, but can still matter in a thick piece, begins at the least direct gap of 3.32 eV.", "Some polarisation reaches 1 per μm at 3.44 eV, and at 3.71 eV all of them do, a spread of 0.27 eV. By axis, it is first reached at 3.44 eV along a, 3.71 eV along b and 3.66 eV along c.", "Up to 10 eV, the mean ε₂, smoothed, has peaks of 8.0 at 5.4 eV and 3.8 at 8.5 eV."]}, "run_times": {"this_property": ["HSE06 single point with band energies (28 atoms, 24 k-points, bands at 1 k-point): 2.1 min on 16 vCPUs (AMD EPYC).", "r²SCAN single point with independent-particle optics, 2 runs (28 atoms, 40 k-points): 25 s (1 k-point for the optics, 82 empty bands) and 7.3 min (134 empty bands) on 4 vCPUs (AMD EPYC).", "Together these used 65 vCPU-minutes."]}}